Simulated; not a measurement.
{"formula": "La2CoCuAg", "space_group": "P2_1/m", "property": "orbital make-up of the electronic states", "method": {"name": "r²SCAN, with Löwdin's projections of the states", "program": "our DFT code", "known_error": "In our tests on 61 crystals, our DFT code and VASP agreed within 0.05 eV on a centre and 1 point on a share nine times in ten, but another choice of orbitals often changes a share by 10 to 60% of itself, and typically moves a centre by 0.1 eV, or by 0.3 for an early metal's d and 0.7 for a metal's p."}, "notes": ["Our DFT code projects the states on free atoms' orbitals, made orthogonal by Löwdin's method, and our own script averages over energy, so counts and shares are approximate.", "A shell's centre is the mean energy of the middle 80% of its filled states, over all its element's atoms, and its marks are the means around their 10% and 90% points. Its count includes its share of the bonds, so a formally empty shell has one too.", "Energies are from the Fermi level, and states are counted down to −12 eV, or −17 for La 5d. A shell may have gaps between its marks, so its centre is a mean and needn't be a level. Weight in a distant band can pull a mark far out, and the centre too.", "Densities of states are of both spins, and are converged to about 5%, except beside narrow peaks and in dips. Those at the Fermi level are averaged over about 0.1 eV, so beside a steep edge they take in its tail.", "The rest of the states lies in shells that aren't named, such as most elements' outer s, or in no orbital, as between the atoms. Most metals' empty p shells aren't projected on, so their neighbours' counts and shares take in part of that weight.", "The d shell of La is wide enough to take in part of the neighbours' states, so its weight in the filled states and at the Fermi level can be too high.", "The f shell of La is empty in the free atom, so its count is mixed in from other states, and its weight in the filled states and at the Fermi level depends much on the projection.", "The remaining notes are on the crystal's structure and ground state.", "r²SCAN puts the magnetic metals Cr, Fe and Co too low in energy beside many of their compounds, so one that has been made can seem unstable, most of all where that element is among its competing phases.", "r²SCAN can give a metal moments that are too large, or that the real one lacks, and can choose the wrong order."], "caution": "The crystal's structure or ground state is in some doubt; see the notes after the results.", "structure": {"cell": {"a": 7.932, "b": 4.077, "c": 7.541, "beta": 103.8}, "sites": [["La", "2e", 0.1537, 0.25, 0.3536], ["La", "2e", 0.2845, 0.25, 0.897], ["Co", "2e", 0.9403, 0.25, 0.9529], ["Cu", "2e", 0.6252, 0.25, 0.7723], ["Ag", "2e", 0.57, 0.25, 0.3848]], "relaxed_in": "r²SCAN", "starting_structure": "a calculated one from the Alexandria database"}, "values": {"filled_shells": {"La 5d": {"electrons_per_atom": 2.3, "centre_eV": -1.83, "lower_mark_eV": -4.4, "upper_mark_eV": -0.3}, "La 4f": {"electrons_per_atom": 0.2, "centre_eV": -1.65, "lower_mark_eV": -4.1, "upper_mark_eV": -0.2}, "Co 3d": {"electrons_per_atom": 7.8, "centre_eV": -2.23, "lower_mark_eV": -3.7, "upper_mark_eV": -0.9}, "Cu 3d": {"electrons_per_atom": 9.7, "centre_eV": -3.17, "lower_mark_eV": -3.9, "upper_mark_eV": -2.5}, "Ag 4d": {"electrons_per_atom": 9.8, "centre_eV": -5.13, "lower_mark_eV": -5.7, "upper_mark_eV": -4.0}}, "states_at_the_fermi_level_per_eV_per_atom": 0.7, "mean_states_per_eV_per_atom_in_ranges_from_the_fermi_level": {"−1.5 to 0 eV": 0.73, "−0.3 to 0 eV": 0.66, "0 to 0.3 eV": 0.78, "0 to 1.5 eV": 1.04}, "shares_at_the_fermi_level_percent": {"La 5d": 53, "Co 3d": 14, "La 4f": 6, "Cu 3d": 2, "Ag 4d": 1, "the rest": 24}, "states_at_the_fermi_level_per_eV_per_atom_of_its_element": {"La 5d": 0.93, "La 4f": 0.097, "Co 3d": 0.49, "Cu 3d": 0.073, "Ag 4d": 0.038}}, "ground_state": {"method": "r²SCAN", "program": "our DFT code", "energy_above_hull_meV_per_atom": 52, "magnetic_order": "antiferromagnetic", "kind_of_order_is_decided_in_this_method": false}, "notes_on_the_results": {"notes": ["Within 1.5 eV of the Fermi level the density of states, per eV and atom and averaged over about 0.1 eV, is highest (1.30) at +0.90 eV. Within 1.5 eV of the Fermi level it is lowest (0.64) at −0.15 eV.", "The remaining notes are on the crystal's structure and ground state.", "The crystal's relaxation moved far from the starting structure.", "The magnetic order is undecided, since the lowest states are too close to rank with confidence."]}, "run_times": {"this_property": ["Our DFT code, r²SCAN single point with density of states (20 atoms, 135 k-points, 720-point k-mesh for the density of states, spin-polarised): 4.0 min on 16 vCPUs (AMD EPYC)."]}}